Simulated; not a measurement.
{"formula": "RbCo2SbCl8", "space_group": "R-3", "property": "electric field gradients and quadrupole couplings", "method": {"name": "r²SCAN+U+rVV10 (U = 2.3 eV on Co)", "program": "dft", "known_error": "In our tests on 74 crystals, none a known magnet or with a U, 83 quadrupole couplings lay typically 10% from the measured ones, but small ones can be far off, and in four salts with nearly degenerate d orbitals Fe's Mössbauer splittings were mostly 1.6 to 3 times too large."}, "notes": ["The gradients are for atoms at rest. Vzz is the tensor's principal value of largest size. A coupling is the size of eQVzz/h, for the isotope's tabulated quadrupole moment Q (Stone, IAEA, INDC(NDS)-0833, 2021). A site's number counts its element's sites in the structure's order.", "Spin–orbit coupling is left out, which can move the gradients at and beside Sb. In our tests it moved some heavy elements' by next to nothing, and Bi's in Bi₂Se₃ by over half.", "The gradients are those of the magnetic state, whose order, uneven filling of the orbitals or slight distortion can give a site a gradient or an asymmetry that the structure's symmetry forbids. Where it makes a site's atoms differ, the largest is given. An NQR line leaves out the hyperfine field of that order, which would split it.", "The remaining notes are on the crystal's structure and ground state.", "In our tests on five chlorides and bromides, the gap in r²SCAN with a U was up to 1.5 eV too narrow.", "r²SCAN+U+rVV10 can choose the wrong magnetic order, or give one to a crystal that really has none."], "caution": "The crystal's structure or ground state is in some doubt; see the notes after the results.", "structure": {"cell": {"a": 6.348, "c": 27.182}, "sites": [["Rb", "3a", 0, 0, 0], ["Co", "6c", 0, 0, 0.2508], ["Sb", "3b", 0, 0, 0.5], ["Cl", "6c", 0, 0, 0.3317], ["Cl", "18f", 0.0172, 0.351, 0.5565]], "relaxed_in": "r²SCAN+U+rVV10 (U = 2.3 eV on Co)", "starting_structure": "a calculated one from the Alexandria database"}, "values": {"sites": {"Rb": {"Vzz_1e21_V_per_m2": 1.69, "asymmetry": 0.0, "isotope": "87Rb", "quadrupole_coupling_size_MHz": 5.45, "highest_NQR_line_MHz": 2.72}, "Co": {"Vzz_1e21_V_per_m2": 0.87, "asymmetry": 0.0, "isotope": "59Co", "quadrupole_coupling_size_MHz": 8.81, "highest_NQR_line_MHz": 1.89}, "Sb": {"Vzz_1e21_V_per_m2": -0.51, "asymmetry": 0.0, "isotope": "121Sb", "quadrupole_coupling_size_MHz": 6.66, "highest_NQR_line_MHz": 2.0}, "Cl1": {"Vzz_1e21_V_per_m2": 10.2, "asymmetry": 0.0, "Vzz_axis": "along c (towards a neighbouring Co)", "isotope": "35Cl", "quadrupole_coupling_size_MHz": 20.2, "highest_NQR_line_MHz": 10.1}, "Cl2": {"Vzz_1e21_V_per_m2": 12.1, "asymmetry": 0.77, "Vzz_axis": "at 38° to its shortest bond (to Co)", "isotope": "35Cl", "quadrupole_coupling_size_MHz": 23.9, "highest_NQR_line_MHz": 13.1}}}, "ground_state": {"method": "r²SCAN+U+rVV10", "program": "dft", "energy_above_hull_meV_per_atom": 77, "magnetic_order": "antiferromagnetic"}, "notes_on_the_results": {"notes": ["By Löwdin's projections, Cl1's p orbital along the axis of Vzz holds 1.77 electrons, and the two across it 1.94 each on average; Cl2's p orbital along the axis of Vzz holds 1.70 electrons, and the two across it 1.91 each on average. These counts move charge from anions to cations, so they compare only between sites with like neighbours, and to about 0.03 electron. In our tests such counts followed large changes of a gradient, but not always those of about 10%.", "The remaining notes are on the crystal's structure and ground state.", "The electrons with a U may settle in several states, and this is the lowest that a search found in this cell."]}, "run_times": {"this_property": ["r²SCAN+U+rVV10 single point with electric field gradients (12 atoms, 196 k-points, spin-polarised): 49 s on 16 vCPUs (Intel Xeon).", "r²SCAN+U+rVV10 single point (12 atoms, 196 k-points, spin-polarised): 59 s on 16 vCPUs (Intel Xeon).", "Together these used 29 vCPU-minutes."]}}